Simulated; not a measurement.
{"formula": "YPS4", "space_group": "I4_1/acd", "property": "core-level shift in X-ray photoemission", "of": {"line": "P 2p", "reference": "CoP, in space group 62"}, "method": {"name": "r²SCAN without spin–orbit coupling, with a core electron taken out of one atom in a supercell of 48 atoms, and the valence electrons relaxed (ΔSCF). Our own script subtracts the reference crystal's result", "program": "VASP 6.6.1, with our DFT code and pydefect 0.10.1 for a charged supercell's images", "known_error": "In our tests on 31 lines of mostly covalent crystals with a gap and no oxygen or halogen, it missed the measured shifts by 0.3 eV on average, usually too high, and by about 0.9 in diamond, AlN and ZnS, while in ionic oxides most shifts were about 1 eV too high."}, "notes": ["The hole leaves the supercell charged. The screening part includes a correction of +0.37 eV for its periodic images, with the electrons' permittivity of 5.3 to 5.7 that our DFT code gives in r²SCAN.", "Counted from the valence band's top, as the known error's measurements of such crystals are too, a shift tells as much of that top as of the atom's charge. Counted from the Fermi level, as most spectra are, the line would lie higher by up to that top's real distance from the conduction band. The top is r²SCAN's, whose error differs between kinds of state, so a small shift between two crystals with unlike tops may be the functional's.", "A positive shift is a higher binding energy than the reference's. The initial-state part is from the level's depth in the ground state, and the screening part is positive where the hole is screened less well than in the reference. Satellites, vibrations and surfaces are left out.", "The level's depth is from the crystal's own cell, and the screening part from two runs of the supercell with the same settings, with the hole and without. There the hole's atom is a species of its own, and the others may have softer PAW files.", "The reference was calculated at its measured structure.", "The remaining notes are on the crystal's structure and ground state.", "The gap in r²SCAN is typically 20 to 30% too narrow, by our tests."], "caution": "The crystal's structure or ground state is in some doubt; see the notes after the results.", "values": {"binding_energy_from_the_valence_band_top_eV": 130.73, "binding_energy_shift_eV": 1.23, "initial_state_part_eV": 0.05, "screening_part_eV": 1.17, "counted_from": "the valence band's top", "reference_counted_from": "the Fermi level"}, "structure": {"origin_choice": 2, "cell": {"a": 10.74, "c": 19.095}, "sites": [["Y", "8a", 0, 0.25, 0.375], ["Y", "8b", 0, 0.25, 0.125], ["P", "16e", 0.0377, 0, 0.25], ["S", "32g", 0.0661, 0.0043, 0.8391], ["S", "32g", 0.0882, 0.1133, 0.0034]], "relaxed_in": "r²SCAN", "starting_structure": "a measured one from the Crystallography Open Database"}, "ground_state": {"method": "r²SCAN", "program": "our DFT code", "energy_above_hull_meV_per_atom": 0, "magnetic_order": "none"}, "notes_on_the_results": {"notes": ["The remaining notes are on the crystal's structure and ground state.", "Only estimates put some other structures of this formula higher, so one may still be lower. They rest on stored DFT results in our DFT code's r²SCAN+rVV10, shifted by a fit to the scale of our DFT code's r²SCAN. Only the shift depends on structures that a learned potential relaxed."]}, "run_times": {"this_property": ["Our DFT code, r²SCAN DFPT permittivity and Born charges with their ground state (48 atoms, 16 k-points, further k-points of its own for the field's response): 44 s on 16 vCPUs (AMD EPYC).", "pydefect, image-charge correction: 1 s on 4 vCPUs (Intel Xeon).", "Its runs, timed or not, include those on its reference."]}}